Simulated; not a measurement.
{"title": "On SnF₄(001), one Sn atom takes 1 PEt₃", "sort": "ligand addition", "process": "A model of a step in thermal atomic layer etching. Materials and reagents are varied systematically, so this pair needn't be a known or workable etch.", "surface": "SnF₄(001). The reacting atom is one of the top Sn atoms, chosen for its low coordination. It starts with 6 F as neighbours, of which 2 F are terminal.", "notation": "Each energy is that of its equation's right side less the left, so it's negative where energy is released. What isn't in square brackets is a gas. PEt₃ is triethylphosphine.", "series": [{"series": "On fluorides and fluorinated surfaces, a metal atom takes 1 PEt₃", "what_changes": "the surface", "here": "SnF₄(001)"}, {"series": "On SnF₄(001), one Sn atom takes 1 of a neutral base", "what_changes": "the ligand", "here": "PEt₃"}, {"series": "On SnF₄(001), one Sn atom takes one PEt₃ after another", "what_changes": "their number", "here": 1}], "method": {"slab": "The slab was cut from the crystal, at r²SCAN+rVV10's lattice, as a stoichiometric and nonpolar one whose ending the learned potential PET-MAD chose. Both its sides were relaxed in r²SCAN+rVV10 before its lowest atoms were held. For this record DFT relaxed all but the 40 held atoms of the slab's 150 (Sn₃₀F₁₂₀), in a periodic cell of 12.84 by 12.84 Å at 90° (1.65 nm²) that is 30 Å high.", "dft": "Plane-wave PAW DFT in our DFT code, with a cutoff of 570 eV (around which the plane waves fade out), the Γ point alone, Gaussian smearing of 0.02 eV and a dipole correction. Each gas is one molecule in a box, at the same cutoff. Structures were converged on r²SCAN+rVV10's own forces, to 0.03 eV/Å unless a doubt says otherwise, by our optimiser, in which a learned potential only chooses the next point. Each energy is then a single point with a search for lower electronic states, magnetic ones included. The values in HSE06-D3(BJ), rev-vdW-DF2, RPBE and ωB97M-V are such single points on r²SCAN+rVV10's structures, and not those methods' own minima or saddles. RPBE has no dispersion term, so can put a state that dispersion binds, as it does a large adsorbed molecule, far too high. The values on a finer k-mesh are single points on the same structures.", "search": "Each changed surface was searched with the potential PET-MAD-S 1.6, learned from r²SCAN without spin, with D3(BJ) added, in 240 to 480 relaxations from random starts, short hot dynamics, ligands placed anew and hops of anions. Only forms in which every ligand is whole and bonded to the reacting atom, and no other metal atom has moved by over 1.6 Å, were counted. Those counts include a deeper search, from new starts and with more moves of anions, for the surface without its Sn atom and 4 F. The vacancy was also searched without the limit on moves, which gained 0.1 eV at most. More starts were then made from these states' forms and their relatives' (with other ligands, or more or fewer, on this slab or a like one), and most were first relaxed and ranked with a second learned potential. Such a start led DFT to the given form of [the surface with 1 PEt₃ on its Sn atom]. This record's counts and times leave out that ranking, and the starts that weren't kept. Molecules' shapes and spins were searched with the learned potential OrbMol-v2. DFT relaxed the lowest one or few of each, and its own lowest is given. A lower form may exist.", "crystal": "The bulk crystal is SnF₄ in the space group I4/mmm, relaxed in r²SCAN+rVV10, with a 6×6×7 mesh of k-points."}, "known_errors": ["This sort of step hasn't been checked against measurements on surfaces.", "A search with twice the effort and another seed led DFT to a form of one of the changed surfaces over 0.1 eV lower in 11 of 46 repeated cases (by up to 1.33 eV). Those repeats were made without any deeper search. On halides, slabs with 1.5 to 2.1 times the atoms changed 12 cases' energies by 0.076 eV on average (2.1% of their mean size), and by at most 0.22. VASP, on the same structures and where it found the same total moments, changed 26 cases' energies by 0.035 eV on average (1.3% of their mean size), and by at most 0.18. A finer k-mesh changed 24 cases' energies by 0.007 eV on average (0.2% of their mean size), and by at most 0.08.", "With two or more ligands on the atom, one search alone can miss a far lower form. ", "Molecules and crystals passed our check of the changes between like cases, against measured or tabulated enthalpies, which include the vibrations that these energies lack. r²SCAN+rVV10's mean errors, with their shares of the enthalpies' mean size, were 0.17 eV (5%) for 19 sublimations of halides, 0.10 eV (9%) for 13 gaseous dimers and adducts, 0.31 eV (33%) for 9 gas reactions that each exchange two to four F for Cl (half of it from InF₃ alone) and 0.33 eV (35%) for 4 reactions that form gaseous acetylacetonates. In the first two groups its values mostly lie above the enthalpies. On r²SCAN+rVV10's structures the four shares were 4, 8, 50 and 52% in HSE06-D3(BJ); 11, 10, 39 and 46% in rev-vdW-DF2; 43, 42, 41 and 53% in RPBE; 4, 5, 35 and 24% in ωB97M-V.", "Energies are electronic ones, extrapolated to no smearing, with no zero-point, thermal or entropy terms and no spin–orbit coupling. They hold for this slab and coverage, and the slab's size wasn't varied for this case.", "These are differences between minima. No barrier was calculated, nor any decomposition of the ligands, and each gas is the one written molecule, though some would condense or form larger ones."], "values": [{"quantity": "energy to take up the last ligand", "definition": "[the starting surface] + PEt₃ → [the surface with 1 PEt₃ on its Sn atom]", "eV": {"r²SCAN+rVV10": -2.85, "HSE06-D3(BJ)": -2.66, "rev-vdW-DF2": -2.81, "RPBE": -1.49, "ωB97M-V": -2.74, "r²SCAN+rVV10 on a finer k-mesh": -2.85}, "agreement": "The 4 methods with dispersion agree on the sign, and span 0.19 eV, or 7% of r²SCAN+rVV10's value. RPBE, without dispersion, has the same sign as r²SCAN+rVV10."}, {"quantity": "energy for the atom to leave with its ligands", "definition": "[the surface with 1 PEt₃ on its Sn atom] → [the surface without its Sn atom and 4 F] + SnF₄(PEt₃)", "eV": {"r²SCAN+rVV10": 5.7, "HSE06-D3(BJ)": 5.07, "rev-vdW-DF2": 4.56, "RPBE": 1.85, "ωB97M-V": 5.5, "r²SCAN+rVV10 on a finer k-mesh": 5.7}, "agreement": "The 4 methods with dispersion agree on the sign, and span 1.14 eV, or 20% of r²SCAN+rVV10's value. RPBE, without dispersion, has the same sign as r²SCAN+rVV10."}, {"quantity": "energy for the atom to leave as its plain halide", "definition": "[the starting surface] → [the surface without its Sn atom and 4 F] + SnF₄", "eV": {"r²SCAN+rVV10": 4.56, "HSE06-D3(BJ)": 4.04, "rev-vdW-DF2": 3.28, "RPBE": 1.47, "ωB97M-V": 4.3, "r²SCAN+rVV10 on a finer k-mesh": 4.56}, "agreement": "The 4 methods with dispersion agree on the sign, and span 1.28 eV, or 28% of r²SCAN+rVV10's value. RPBE, without dispersion, has the same sign as r²SCAN+rVV10."}, {"quantity": "energy of the whole removal from this site", "definition": "[the starting surface] + PEt₃ → [the surface without its Sn atom and 4 F] + SnF₄(PEt₃)", "eV": {"r²SCAN+rVV10": 2.84, "HSE06-D3(BJ)": 2.41, "rev-vdW-DF2": 1.74, "RPBE": 0.35, "ωB97M-V": 2.76, "r²SCAN+rVV10 on a finer k-mesh": 2.85}, "agreement": "The 4 methods with dispersion agree on the sign, and span 1.10 eV, or 39% of r²SCAN+rVV10's value. RPBE, without dispersion, has the same sign as r²SCAN+rVV10."}, {"quantity": "energy of the whole removal from the bulk crystal", "definition": "[one Sn atom's share of the bulk crystal] + PEt₃ → SnF₄(PEt₃)", "eV": {"r²SCAN+rVV10": 0.41, "HSE06-D3(BJ)": 0.12, "rev-vdW-DF2": -0.07, "RPBE": -0.82, "ωB97M-V": 0.42}, "agreement": "The 4 methods with dispersion disagree on the sign, and span 0.49 eV, or 120% of r²SCAN+rVV10's value. RPBE, without dispersion, has the opposite sign to r²SCAN+rVV10."}], "notes": ["In the search for the surface with 1 PEt₃ on its Sn atom, the learned potential met a form 0.34 eV below the given one, in which a ligand broke up or bonded to another atom than a metal's, and which DFT didn't calculate. That form was passed over, so the state may be metastable."], "states": {"about": "All of these are r²SCAN+rVV10's, unless a key names another method. An atom's number is its place in the cell, and a bonded neighbour is any atom within about 1.3 times the sum of the covalent radii. A slab's gap and edges are those of the whole thin slab at its k-points, surface states and underside included, so they aren't the material's own. Where a molecule has no bound empty level, its LUMO is a state of its box. The dipole is the whole cell's, and is positive where its positive end is on top. Numbers differ from state to state. Positions are those of the reacting atom, its ligands and their bonded neighbours, or of the atoms around a vacancy, with the vacuum along +z.", "each": [{"state": "the starting surface", "formula": "Sn₃₀F₁₂₀", "bonded_neighbours_Å": {"Sn13": "F79 1.87, F80 1.89, F78 2.03, F83 2.03, F117 2.03, F92 2.03"}, "bonds_that_tie_it_to_the_surface_Å": {"Sn13": [2.03, 2.03, 2.03, 2.03]}, "bader_charges_e": {"Sn13": 2.87}, "gap_eV": {"r²SCAN+rVV10": 4.47, "HSE06-D3(BJ)": 5.94}, "band_edges_from_the_vacuum_eV": {"r²SCAN+rVV10": {"highest_filled": -11.32, "lowest_empty": -6.85}, "HSE06-D3(BJ)": {"highest_filled": -12.55, "lowest_empty": -6.61}}, "dipole_e_Å": 0.0, "positions_Å": "Sn13 6.42 0.00 15.54; F78 7.06 1.93 15.56; F79 6.42 0.00 17.41; F80 6.42 0.00 13.65; F83 8.35 -0.64 15.56; F92 5.78 -1.93 15.56; F117 4.49 0.64 15.56"}, {"state": "the surface with 1 PEt₃ on its Sn atom", "formula": "Sn₃₀PC₆H₁₅F₁₂₀", "other_starts_relaxed_by_dft_lie_higher_by_eV": [0.09, 0.12, 0.13, 0.18], "bonded_neighbours_Å": {"Sn13": "F80 1.89, F78 2.12, F79 2.13, F117 2.14, F83 2.16, F92 2.26, P151 2.53"}, "bonds_that_tie_it_to_the_surface_Å": {"Sn13": [2.12, 2.13, 2.14, 2.16, 2.26]}, "ligands'_bonds_to_metal_atoms_Å": ["PEt₃: P151–Sn13 2.53"], "rise_from_its_starting_place_Å": 0.28, "bader_charges_e": {"Sn13": 2.44, "P151": 1.76, "sum over the ligands": 0.73}, "gap_eV": {"r²SCAN+rVV10": 3.74, "HSE06-D3(BJ)": 4.62}, "band_edges_from_the_vacuum_eV": {"r²SCAN+rVV10": {"highest_filled": -8.62, "lowest_empty": -4.87}, "HSE06-D3(BJ)": {"highest_filled": -9.23, "lowest_empty": -4.62}}, "dipole_e_Å": 1.79, "positions_Å": "Sn13 6.50 0.30 15.82; F78 8.17 1.60 15.93; F79 5.97 2.35 16.06; F80 6.48 0.25 13.94; F83 8.27 -0.93 15.71; F92 5.78 -1.84 15.71; F117 4.36 0.43 15.72; P151 6.49 -0.10 18.32; C152 4.79 -0.01 18.95; C153 3.89 -1.16 18.55; C154 7.24 -1.70 18.68; C155 7.23 -2.02 20.17; C156 7.43 1.22 19.14; C157 8.94 1.13 19.01; H158 4.38 0.95 18.61; H159 4.90 0.06 20.04; H160 2.88 -0.98 18.93; H161 3.80 -1.25 17.47; H162 4.24 -2.12 18.93; H163 6.68 -2.46 18.11; H164 8.26 -1.67 18.28; H165 6.21 -2.10 20.56; H166 7.72 -2.98 20.32; H167 7.77 -1.28 20.76; H168 7.12 1.16 20.19; H169 7.05 2.17 18.76; H170 9.26 1.13 17.96; H171 9.35 0.24 19.48; H172 9.39 2.01 19.47"}, {"state": "PEt₃", "formula": "PC₆H₁₅", "other_starts_relaxed_by_dft_lie_higher_by_eV": [0.1], "bader_charges_e": {"P1": 1.51}}, {"state": "the surface without its Sn atom and 4 F", "formula": "Sn₂₉F₁₁₆", "other_starts_relaxed_by_dft_lie_higher_by_eV": [0.0, 0.07, 0.16], "bonded_neighbours_Å": {"F82": "Sn4 1.90", "F78": "Sn21 1.90", "F77": "Sn10 1.86", "F79": "Sn20 1.90", "Sn21": "F113 1.88, F78 1.90, F114 1.92, F123 2.08, F112 2.10, F143 2.13", "Sn15": "F92 1.86, F93 1.88, F102 2.00, F124 2.01, F91 2.04", "Sn10": "F77 1.86, F70 1.88, F67 2.00, F68 2.01, F69 2.04", "Sn20": "F105 1.89, F79 1.90, F111 2.02, F75 2.03, F99 2.04, F110 2.04"}, "gap_eV": {"r²SCAN+rVV10": 3.42, "HSE06-D3(BJ)": 4.88}, "dipole_e_Å": 0.05, "positions_Å": "Sn10 7.72 16.62 15.20; Sn15 5.11 9.08 15.18; Sn20 5.14 15.41 11.73; Sn21 2.71 14.12 15.61; F77 7.22 15.30 16.40; F78 4.50 13.52 15.63; F79 5.30 15.49 13.62; F82 8.34 12.18 15.63"}, {"state": "SnF₄(PEt₃)", "formula": "SnPC₆H₁₅F₄", "other_starts_relaxed_by_dft_lie_higher_by_eV": [0.1], "bonded_neighbours_Å": {"Sn1": "F4 1.90, F5 1.94, F2 1.94, F3 1.94, P6 2.58"}, "bader_charges_e": {"Sn1": 2.53, "F2": -0.74, "F3": -0.74, "F4": -0.72, "F5": -0.74, "P6": 1.71}, "homo_lumo_gap_eV": {"r²SCAN+rVV10": 5.22, "HSE06-D3(BJ)": 6.1}, "positions_Å": "Sn1 9.22 11.50 10.31; F2 9.66 12.88 9.01; F3 7.38 10.92 10.52; F4 9.19 12.67 11.81; F5 10.67 10.39 10.97; P6 9.19 9.91 8.28; C7 10.56 10.25 7.13; C8 11.93 10.02 7.77; C9 9.32 8.18 8.83; C10 9.37 7.14 7.72; C11 7.63 10.07 7.34; C12 7.33 11.51 6.93; H13 10.44 11.29 6.83; H14 10.42 9.63 6.24; H15 12.71 10.30 7.06; H16 12.05 10.62 8.67; H17 12.08 8.98 8.04; H18 10.20 8.13 9.47; H19 8.46 8.01 9.49; H20 8.48 7.16 7.09; H21 9.45 6.14 8.14; H22 10.24 7.29 7.07; H23 7.69 9.41 6.47; H24 6.85 9.68 8.00; H25 7.23 12.15 7.81; H26 8.11 11.93 6.30; H27 6.39 11.54 6.38"}, {"state": "SnF₄", "formula": "SnF₄", "bonded_neighbours_Å": {"Sn1": "F5 1.88, F4 1.88, F2 1.88, F3 1.88"}, "bader_charges_e": {"Sn1": 2.72, "F5": -0.68}}]}, "run_times": ["r²SCAN+rVV10 relaxation in our DFT code, with the learned potential PET-MAD choosing the steps, 15 runs (145 to 172 atoms): 55 to 516 s each on 16 vCPUs (AMD EPYC, AMD EPYC 9755, Intel Xeon).", "r²SCAN+rVV10 single point in our DFT code, with a search for lower electronic states, 19 runs (145 to 172 atoms): 74 to 1,191 s each on 16 vCPUs (AMD EPYC, AMD EPYC 9755, Intel Xeon).", "search for low forms with the learned potential PET-MAD and D3(BJ), 5 runs (145 to 172 atoms): 1,946 to 8,498 s each on 16 vCPUs (AMD EPYC, Intel Xeon).", "search for low forms with the learned potential PET-MAD and D3(BJ) (150 atoms): 3,029 s on 32 vCPUs (AMD EPYC).", "rev-vdW-DF2 single point in our DFT code, with a search for lower electronic states, 4 runs (145 to 172 atoms): 54 to 242 s each on 16 vCPUs (AMD EPYC, AMD EPYC 9755).", "RPBE single point in our DFT code, with a search for lower electronic states, 4 runs (145 to 172 atoms): 41 to 135 s each on 16 vCPUs (AMD EPYC, AMD EPYC 9755).", "HSE06-D3(BJ) single point in our DFT code, with a search for lower electronic states, 2 runs (145 to 150 atoms): 19 to 20 s each on one H200.", "ωB97M-V single point in our DFT code, with a search for lower electronic states, 2 runs (145 to 150 atoms): 34 to 40 s each on one H200.", "HSE06-D3(BJ) single point in our DFT code, with a search for lower electronic states (172 atoms): 21 s on one H100.", "ωB97M-V single point in our DFT code, with a search for lower electronic states (172 atoms): 49 s on one H100.", "search for a molecule's low forms with the learned potential OrbMol-v2, 3 runs (5 to 27 atoms): 13 to 61 s each on 8 vCPUs (AMD EPYC, Intel Xeon).", "r²SCAN+rVV10 relaxation of a molecule in our DFT code, with the learned potential OrbMol-v2 choosing the steps, 5 runs (5 to 27 atoms): 15 to 58 s each on 16 vCPUs (AMD EPYC).", "r²SCAN+rVV10 single point of a molecule in our DFT code, with a search for lower electronic states, 5 runs (5 to 22 atoms): 35 to 94 s each on 8 vCPUs (AMD EPYC, AMD EPYC 9755, Intel Xeon).", "rev-vdW-DF2 single point of a molecule in our DFT code, with a search for lower electronic states, 2 runs (5 to 22 atoms): 20 to 40 s each on 8 vCPUs (AMD EPYC).", "RPBE single point of a molecule in our DFT code, with a search for lower electronic states, 2 runs (5 to 22 atoms): 10 to 18 s each on 8 vCPUs (AMD EPYC).", "HSE06-D3(BJ) single point of a molecule in our DFT code, with a search for lower electronic states, 2 runs (5 to 22 atoms): 10 to 15 s each on one H200.", "ωB97M-V single point of a molecule in our DFT code, with a search for lower electronic states, 2 runs (5 to 22 atoms): 13 to 21 s each on one H200.", "r²SCAN+rVV10 single point of a molecule in our DFT code, with a search for lower electronic states, 3 runs (27 atoms): 74 to 119 s each on 16 vCPUs (Intel Xeon).", "rev-vdW-DF2 single point of a molecule in our DFT code, with a search for lower electronic states (27 atoms): 44 s on 16 vCPUs (Intel Xeon).", "RPBE single point of a molecule in our DFT code, with a search for lower electronic states (27 atoms): 25 s on 16 vCPUs (Intel Xeon).", "HSE06-D3(BJ) single point of a molecule in our DFT code, with a search for lower electronic states (27 atoms): 16 s on one H100.", "ωB97M-V single point of a molecule in our DFT code, with a search for lower electronic states (27 atoms): 34 s on one H100.", "HSE06-D3(BJ) single point in our DFT code, with a search for lower electronic states (145 atoms): 587 s on 16 vCPUs (Intel Xeon 6975P-C).", "ωB97M-V single point in our DFT code, with a search for lower electronic states (145 atoms): 1,337 s on 16 vCPUs (AMD EPYC).", "r²SCAN+rVV10 single point of the bulk crystal in our DFT code, with a search for lower electronic states (5 atoms): 7 s on 16 vCPUs (AMD EPYC).", "rev-vdW-DF2 single point of the bulk crystal in our DFT code, with a search for lower electronic states (5 atoms): 5 s on 16 vCPUs (AMD EPYC).", "RPBE single point of the bulk crystal in our DFT code, with a search for lower electronic states (5 atoms): 6 s on 16 vCPUs (AMD EPYC).", "HSE06-D3(BJ) single point of the bulk crystal in our DFT code, with a search for lower electronic states (5 atoms): 16 s on one H200.", "ωB97M-V single point of the bulk crystal in our DFT code, with a search for lower electronic states (5 atoms): 18 s on one H100."]}